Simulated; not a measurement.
{"formula": "In3AlAs4", "space_group": "P-43m", "property": "a dopant's or impurity's charge states, levels and formation energy", "of": {"defect": "Ti on Al's site"}, "series": ["Guests on Al's site in In3AlAs4 (P-43m)", "Ti on Al's site in different crystals"], "results": {"r²SCAN+rVV10": {"method": {"name": "r²SCAN+rVV10 supercell at one k-point, searched from several starting structures in PBEsol, corrected for its size, and set against HSE06's band edges, with the energies of the states that are stable or nearly so from a larger supercell of 96 atoms at four k-points", "program": "VASP 6.6.1 for the supercells and the alignment of the band edges, and our DFT code for the host's permittivities, gap in HSE06 and competing phases, with our own scripts for the search, the relaxations and the size correction", "known_error": "As it's run here, against 45 measured levels of 3d metals on a site (19 in Si or Ge), this method was 0.21 eV off on average, or 17% of the gap (101% at worst), and mostly too high, where guessing mid-gap is 24% off. Any that it didn't find in the gap (8) count as at its edge. That missed our pass mark, since it often mistook the change from one guest to another. As it's run here, 30 levels of 3d metals were 0.19 eV from measured ones on average, or 22% of their mean depth, and mostly too high. Any that it didn't find in the gap (1) count as at its edge. The tests of the method as it's run here weren't blind: the calculation, and our rules for which values count, were refined after results on those cases had been seen, though nothing was fitted to them. With earlier builds and no larger supercell, a blind test passed our mark on 28 levels of Ti to Cu, nearly all in tetrahedral semiconductors, whose depths were 0.18 eV from measured ones on average (21% of the mean depth), though both in gaps of over 3.5 eV were 0.8 eV too high. Formation energies were checked only for 8 interstitial 3d metals in Si, and were 0.43 eV (16%) from measured ones on average, and mostly too low.", "formation_energies": "They are VASP's, all lowered by 0.02 eV, which is our DFT code's difference from it on single points at a charge of +1, each with its own elements. That is because VASP's PAW files here are lighter."}, "values": {"host_band_gap_in_HSE06_eV": 1.04, "stable_charges": [1, 0], "transition_levels": [{"charges": "+1/0", "above_valence_band_eV": 0.8, "below_conduction_band_eV": 0.24}], "formation_energy_with_fermi_level_at_valence_band_top_eV": {"+1": 0.75, "0": 1.55, "-1": 2.88}, "formation_energy_with_fermi_level_in_mid_gap_eV": 1.27, "growth_for_these_energies": {"favours_the_defect": "most", "chemical_potentials_from_elements_at_0_K_eV": {"Ti": -1.46, "Al": -0.49}, "in_equilibrium_with": ["the phases into which the crystal would decompose, in its place", "solid AlAs from the Materials Project", "solid TiAs from the Materials Project"]}, "unpaired_electrons": {"+1": 0, "0": 1}, "capture_of_a_carrier": {"check_of_the_relaxation_energy": {"method": "r²SCAN+rVV10 in VASP, on its own structures, corrected for each cell's size", "in_the_first_supercell_at_one_k_point_eV": 0.12, "in_96_atoms_with_four_k_points_eV": 0.12}, "charge_before": 0, "captures": "hole", "zero_phonon_line_eV": 0.8, "relaxation_energy_eV": 0.12, "mean_phonon_energy_meV": null, "huang_rhys_factor": null, "classical_barrier_to_nonradiative_capture_eV": null, "emission_peak_if_radiative_eV": 0.68, "emission_width_at_300_K_eV": 0.18}}, "bader_charges": {"method": "Bader's partition of r²SCAN+rVV10's density in our DFT code, on VASP's structures and spins, in units of e. They are usually much smaller than formal charges.", "by_the_cell's_charge": {"+1": {"guest": 1.57, "atom_that_it_replaces": 2.08, "nearest_neighbours": [{"element": "As", "count": 4, "mean_charge": -0.98, "in_the_perfect_crystal": -1.15}]}, "0": {"guest": 1.47, "atom_that_it_replaces": 2.08, "nearest_neighbours": [{"element": "As", "count": 4, "mean_charge": -1.0, "in_the_perfect_crystal": -1.15}]}}}, "second_code": {"method": "Our DFT code repeated the stable states in r²SCAN+rVV10 as single points on VASP's structures and spins, with its own PAW files and its own energies of the elements. It then searched each for a lower electronic state, with the spin free and the atoms held. The structures, the band edges, any change in a larger supercell and any hydrogen-like estimate are taken from the first calculation, so those aren't checked.", "levels_above_valence_band": {"(+1/0)": {"VASP_eV": 0.8, "dft_eV": 0.77, "difference_as_percent_of_the_gap": -2.7}}, "formation_energy_from_the_elements_in_mid_gap": {"VASP_eV": 0.32, "dft_eV": 0.3, "difference_as_percent": -5.3}, "search_by_charge": {"+1": "It found no state more than 0.05 eV lower.", "0": "It found no state more than 0.05 eV lower."}}, "g0w0": {"method": "Our DFT code ran G₀W₀ from r²SCAN, without spin–orbit coupling, on the host's own cell, with a k-mesh of 3×3×3, and on the defect's closed shells, with the supercell's 48 sites and one k-point. A closed shell's quasiparticle gives the level with the atoms held, and our own code corrects that for the cell's size, taking its charge as a point. VASP's energy of the relaxation that follows is added where an electron leaves, and subtracted where one arrives. A level that takes several electrons at once is the mean of its steps. These levels weren't converged in the cell's size or checked against measurements, and a d or f level can depend strongly on the functional from which G₀W₀ starts.", "host's_gap_eV": 1.07, "levels": {"(+1/0)": {"r²SCAN+rVV10's_level_as_percent_of_HSE06's_gap": 77, "G₀W₀'s_level_above_its_valence_band_eV": 1.0, "as_percent_of_its_gap": 93, "steps": [{"from_charge": 1, "to_charge": 0, "G₀W₀'s_level_with_the_atoms_held_eV": 1.06, "r²SCAN+rVV10's_relaxation_energy_eV": 0.13, "change_in_a_larger_supercell_eV": 0.07}]}}}}, "HSE06": {"method": {"name": "HSE06 supercell at one k-point, with the atoms relaxed from where r²SCAN+rVV10 left them after a search in PBEsol, and corrected for its size, with r²SCAN+rVV10's changes of energy in a larger supercell of 96 atoms at four k-points", "program": "Our DFT code, after the semilocal runs in VASP 6.6.1, with our own scripts for the search, the relaxations and the size correction", "known_error": "As it's run here, against 45 measured levels of 3d metals on a site (19 in Si or Ge), this method was 0.18 eV off on average, or 16% of the gap (101% at worst), where guessing mid-gap is 24% off. Any that it didn't find in the gap (7) count as at its edge. That missed our pass mark, since it often mistook the change from one guest to another. As it's run here, 30 levels of 3d metals were 0.18 eV from measured ones on average, or 21% of their mean depth. Any that it didn't find in the gap (5) count as at its edge. The tests of the method as it's run here weren't blind: the calculation, and our rules for which values count, were refined after results on those cases had been seen, though nothing was fitted to them."}, "values": {"host_band_gap_eV": 1.04, "stable_charges": [1, 0], "transition_levels": [{"charges": "+1/0", "above_valence_band_eV": 0.47, "below_conduction_band_eV": 0.56}], "capture_of_a_carrier": {"check_of_the_relaxation_energy": {"method": "r²SCAN+rVV10 in VASP, on its own structures, corrected for each cell's size", "in_the_first_supercell_at_one_k_point_eV": 0.13, "in_96_atoms_with_four_k_points_eV": 0.13}, "charge_before": 1, "captures": "electron", "zero_phonon_line_eV": 0.56, "relaxation_energy_eV": 0.16, "mean_phonon_energy_meV": 25, "huang_rhys_factor": 6.4, "classical_barrier_to_nonradiative_capture_eV": 0.25, "emission_peak_if_radiative_eV": 0.4, "emission_width_at_300_K_eV": 0.22}}}, "DD-RSH-CAM": {"method": {"name": "DD-RSH-CAM supercell at one k-point, with the atoms relaxed from where r²SCAN+rVV10 left them after a search in PBEsol, and corrected for its size, with r²SCAN+rVV10's changes of energy in a larger supercell of 96 atoms at four k-points", "program": "Our DFT code, after the semilocal runs in VASP 6.6.1, with our own scripts for the search, the relaxations and the size correction", "known_error": "As it's run here, against 42 measured levels of 3d metals on a site (19 in Si or Ge), this method was 0.23 eV off on average, or 19% of the gap (89% at worst), where guessing mid-gap is 24% off. Any that it didn't find in the gap (7) count as at its edge. That missed our pass mark, since it often mistook the change from one guest to another. It gave no value for 3 more. As it's run here, 27 levels of 3d metals were 0.44 eV from measured ones on average, or 51% of their mean depth. We count that as a miss. Any that it didn't find in the gap (7) count as at its edge. It gave no value for 3 more, which may be the harder ones. The tests of the method as it's run here weren't blind: the calculation, and our rules for which values count, were refined after results on those cases had been seen, though nothing was fitted to them."}, "values": {"host_band_gap_eV": 1.15, "stable_charges": [1, 0], "transition_levels": [{"charges": "+1/0", "above_valence_band_eV": 0.29, "below_conduction_band_eV": 0.86}], "capture_of_a_carrier": {"check_of_the_relaxation_energy": {"method": "r²SCAN+rVV10 in VASP, on its own structures, corrected for each cell's size", "in_the_first_supercell_at_one_k_point_eV": 0.13, "in_96_atoms_with_four_k_points_eV": 0.13}, "charge_before": 1, "captures": "electron", "zero_phonon_line_eV": 0.86, "relaxation_energy_eV": 0.19, "mean_phonon_energy_meV": 26, "huang_rhys_factor": 7.6, "classical_barrier_to_nonradiative_capture_eV": 0.57, "emission_peak_if_radiative_eV": 0.67, "emission_width_at_300_K_eV": 0.25}}}}, "agreement": "The functionals r²SCAN+rVV10, HSE06 and DD-RSH-CAM agree that this defect can turn positive (a donor level), and that it is stable at a charge of +1 and 0. A level counts here however deep it is, and needn't dope the crystal. The one level that can be compared is (+1/0): r²SCAN+rVV10, HSE06 and DD-RSH-CAM put it 77%, 45% and 25% of the way up their gaps, and differ by 52% of the gap. These results aren't independent: the hybrids start from r²SCAN+rVV10's structures and spins, or from each other's, and try no other charge, and r²SCAN+rVV10 takes HSE06's band edges.", "formation_energy_from_the_elements_in_mid_gap": {"about": "The guest comes from its element at 0 K, and any atom that it replaces returns to its own, so no compound limits their chemical potentials. The Fermi level is in the middle of HSE06's gap, and each method has its own lowest charge there. The elements have r²SCAN's structures and magnetic orders in each method, but for weak moments and moves worth under 0.05 eV, and any change that r²SCAN found in a larger supercell is added in each. Unless it's noted otherwise, the r²SCAN and rev-vdW-DF2 values are VASP's, shifted by our DFT code's difference from it on single points in r²SCAN. The HSE06 value comes from the same code and supercells as its levels, with no dispersion forces. The rev-vdW-DF2 value comes from single points in VASP on r²SCAN's structures and spins, at each charge within 0.5 eV of the lowest in r²SCAN. HSE06's and rev-vdW-DF2's formation energies haven't been checked against measurements. The charge in mid-gap is +1 in r²SCAN+rVV10, 0 in HSE06, +1 in rev-vdW-DF2. HSE06's value rests on elemental Ti, and a hybrid is poorly suited to a metal with partly filled d bands.", "r²SCAN+rVV10": {"program": "VASP, shifted towards our DFT code", "charge": 1, "energy_eV": 0.3}, "HSE06": {"program": "our DFT code", "charge": 0, "energy_eV": 0.37, "by_charge_with_fermi_level_at_valence_band_top_eV": {"+1": -0.1, "0": 0.37}}, "rev-vdW-DF2": {"program": "VASP, shifted towards our DFT code", "charge": 1, "energy_eV": 0.43}, "agreement": {"on_the_sign": "they agree", "spread_eV": 0.13, "spread_as_percent_of_the_mean_size": 35}}, "explaining_quantities": {"about": "These are for the first supercell, and the charges that came out stable, except those whose energy is only an estimate. Each functional relaxes from the last one's structure, and stops once it's predicted to gain under 8 meV more (16 in r²SCAN, after its first step), so distances may be a few hundredths of an Å off its own minimum, or still the last one's. One k-point can split bonds that should be equal, by as much as 6% for a soft centre in a narrow gap, and so a splitting of that size doesn't show a real distortion. A guest's move off its site may be false too. Orbitals are Kohn–Sham ones at the supercell's one k-point, which misses the band edges, and count from that functional's own valence-band top with no correction for the cell's charge, so they aren't transition levels. The nearest atoms needn't all be bonded.", "host_band_edges_on_r²SCAN+rVV10's_structure_with_the_mean_potentials_aligned": {"r²SCAN+rVV10": {"valence_band_top_eV": 0.0, "conduction_band_bottom_eV": 0.74}, "HSE06": {"valence_band_top_eV": -0.17, "conduction_band_bottom_eV": 0.87}}, "host_static_permittivity_in_r²SCAN_principal_values": [13.6, 13.6, 13.6], "r²SCAN+rVV10": {"moments_and_shares": "within VASP's atomic spheres", "nearest_atoms_of_the_replaced_atom_Å": {"As": [2.48, 2.48, 2.48, 2.48]}, "by_charge": {"+1": {"no_atom_moved_in_this_functional": true, "nearest_atoms_Å": {"As": [2.47, 2.47, 2.47, 2.47]}, "guest_off_its_site_Å": 0.01, "largest_move_of_a_host_atom_Å": 0.04, "the_cell's_moment_μB": 0, "highest_filled_orbital": {"eV": -0.53, "percent_on_the_guest": 2}, "lowest_empty_orbital": {"eV": 0.9, "percent_on_the_guest": 78}}, "0": {"nearest_atoms_Å": {"As": [2.53, 2.53, 2.53, 2.53]}, "guest_off_its_site_Å": 0.01, "largest_move_of_a_host_atom_Å": 0.06, "the_cell's_moment_μB": 1, "moment_on_the_guest_μB": 0.87, "highest_filled_orbital": {"eV": 0.56, "percent_on_the_guest": 80}, "lowest_empty_orbital": {"eV": 1.11, "percent_on_the_guest": 81}}}}, "HSE06": {"moments_and_shares": "Hirshfeld's and Voronoi's, in our DFT code", "nearest_atoms_of_the_replaced_atom_Å": {"As": [2.48, 2.48, 2.48, 2.48]}, "by_charge": {"+1": {"nearest_atoms_Å": {"As": [2.48, 2.48, 2.49, 2.49]}, "guest_off_its_site_Å": 0.01, "largest_move_of_a_host_atom_Å": 0.04, "the_cell's_moment_μB": 0, "highest_filled_orbital": {"eV": -0.58, "percent_on_the_guest": 1}, "lowest_empty_orbital": {"eV": 1.43, "percent_on_the_guest": 62}}, "0": {"nearest_atoms_Å": {"As": [2.54, 2.54, 2.54, 2.55]}, "guest_off_its_site_Å": 0.01, "largest_move_of_a_host_atom_Å": 0.08, "the_cell's_moment_μB": 1, "moment_on_the_guest_μB": 0.94, "highest_filled_orbital": {"eV": -0.23, "percent_on_the_guest": 46}, "lowest_empty_orbital": {"eV": 1.8, "percent_on_the_guest": 65}}}}, "DD-RSH-CAM": {"moments_and_shares": "Hirshfeld's and Voronoi's, in our DFT code", "nearest_atoms_of_the_replaced_atom_Å": {"As": [2.48, 2.48, 2.48, 2.48]}, "by_charge": {"+1": {"nearest_atoms_Å": {"As": [2.47, 2.48, 2.48, 2.48]}, "guest_off_its_site_Å": 0.01, "largest_move_of_a_host_atom_Å": 0.04, "the_cell's_moment_μB": 0, "highest_filled_orbital": {"eV": -0.57, "percent_on_the_guest": 1}, "lowest_empty_orbital": {"eV": 1.65, "percent_on_the_guest": 57}}, "0": {"nearest_atoms_Å": {"As": [2.55, 2.55, 2.55, 2.55]}, "guest_off_its_site_Å": 0.01, "largest_move_of_a_host_atom_Å": 0.09, "the_cell's_moment_μB": 1, "moment_on_the_guest_μB": 0.97, "highest_filled_orbital": {"eV": -0.48, "percent_on_the_guest": 7}, "lowest_empty_orbital": {"eV": 2.0, "percent_on_the_guest": 60}}}}}, "structure": {"host": {"relaxed_in": "r²SCAN+rVV10", "relaxed_by": "our DFT code", "cell": {"a": 5.973}, "sites": [["In", "3c", 0, 0.5, 0.5], ["Al", "1a", 0, 0, 0], ["As", "4e", 0.2392, 0.2392, 0.2392]], "starting_structure": "an ordered model of a disordered alloy, made by putting other elements into a structure from the Materials Project or the Crystallography Open Database and relaxing it with the learned potential PET-OMat"}, "defect_in_r²SCAN+rVV10": {"supercell_vectors_Å": [[-5.973, -5.973, 5.973], [-5.973, 5.973, 5.973], [-5.973, 0.0, -11.945]], "the_16_nearest_atoms_from_the_guest_by_charge_Å": {"+1": [["As", 1.42, -1.43, -1.43], ["As", -1.42, -1.44, 1.42], ["As", -1.42, 1.42, -1.45], ["As", 1.43, 1.42, 1.43], ["In", -3.0, 2.98, 0.0], ["In", -2.99, 0.0, 3.0], ["In", 3.01, 2.98, -0.01], ["In", 0.0, 3.0, 3.0], ["In", 0.02, -3.01, 3.0], ["In", 3.0, -3.01, 0.0], ["In", 3.01, -0.02, 3.0], ["In", -2.99, -3.02, -0.02], ["In", 0.01, 3.0, -3.02], ["In", -0.02, -3.01, -3.01], ["In", -3.01, -0.02, -3.01], ["In", 3.01, 0.0, -3.01]], "0": [["As", -1.44, -1.5, 1.44], ["As", 1.46, 1.47, 1.45], ["As", 1.44, -1.49, -1.45], ["As", -1.44, 1.47, -1.47], ["In", -2.98, -0.02, 2.98], ["In", 3.0, -0.01, 2.99], ["In", 3.0, -0.02, -2.99], ["In", -2.99, -0.01, -3.0], ["In", -3.0, 3.0, -0.02], ["In", 0.02, 3.01, 3.0], ["In", 3.01, 3.0, 0.0], ["In", 0.0, 3.01, -3.01], ["In", 0.01, -3.03, 3.0], ["In", -3.0, -3.03, 0.0], ["In", 0.01, -3.02, -3.01], ["In", 3.01, -3.03, -0.02]]}}}, "notes": {"on all the methods": ["Charges from +1 to −3 were calculated, in a supercell of 48 atoms whose images lie 10.3 Å apart. There, at one mean-value k-point, away from Γ, VASP relaxed 32 defect structures with PBEsol, and then, with r²SCAN+rVV10, the best at each charge that the defect held. A relaxation stops, often at its first step in the second functional, once it is predicted to gain under 4 meV more in the first or 8 meV in the second (16 after its first step), and that gain is counted. One that runs out of steps may have up to 50 meV left. The size correction (after Kumagai and Oba) uses a static permittivity of 13.6. Of the structures in PBEsol, 12 began from random distortions, at charges of +1, 0 and −1. Where PBEsol left other forms near the best there, the lowest few were relaxed in r²SCAN+rVV10 too. That stage found no clearly lower state that is counted.", "Only the nearest neighbours are listed, so longer bonds may be left out.", "Every value leaves out spin–orbit coupling, which in r²SCAN+rVV10 narrows the host's gap by 0.10 eV (14%).", "The host was relaxed with its symmetry kept. On a coarser k-mesh that both codes took, VASP's gap with the supercell's PAW files differs from our DFT code's in HSE06 by −0.013 eV (−1.3%), and in DD-RSH-CAM by −0.074 eV (−6.4%). The conduction-band bottom is set by our DFT code's gap, so depths below it from VASP's cells would change by as much against VASP's own.", "DD-RSH-CAM's share of exact exchange comes from the electronic permittivity in r²SCAN, and wasn't made self-consistent. Fitted to the screening in the random-phase approximation on r²SCAN's bands, its inverse range is 1.17 Å⁻¹.", "The search can still miss a lower structure. In 91 settled defects of a random sample, twelve further random starting structures at each charge that they held lowered the least energy at some Fermi level by over 0.1 eV in 11, in r²SCAN's first supercell. The median of those falls was 0.4 eV (17% of the gap), and the largest 1.9 eV. Counting unstable charges too, 27 of 424 states fell by over 0.1 eV. This record's values include no such further random structures.", "To scale any error here, 0.1 eV is 9.6% of this crystal's gap in HSE06. The tests and other runs of ours that the methods' notes cite mostly used earlier builds of the programs."], "on r²SCAN+rVV10": ["Aligned by the mean electrostatic potential, HSE06's valence-band top lies 0.17 eV below r²SCAN+rVV10's, and its conduction-band bottom 0.13 eV above r²SCAN+rVV10's, whose gap is 0.74 eV with the supercell's settings. Unless it is said below, a deep level stays put while those edges move, so its depth changes by that edge's shift.", "With r²SCAN+rVV10, VASP also relaxed the states that are stable or nearly so in a larger supercell, of 96 atoms whose images lie 14.6 Å apart, and corrected them likewise. That changed their energies by −0.15 eV at +1, −0.08 eV at 0, −0.10 eV at 0 with the electron trapped and −0.07 eV at −1. In that cell they and the perfect crystal were last relaxed with four k-points in place of one, which by itself changed their energies by up to 0.05 eV, except that a state with a trapped or a widely spread carrier kept one, and takes that change from a state without it. The results include those changes, while the structures and the relaxation that follows a capture are the first cell's. Any other charge takes the change of the nearest one that was repeated without a trapped carrier. Counting from the valence-band top, the first cell alone gave (+1/0) at 0.73 eV. A still larger cell might move the formation energy by up to as much again, either way.", "No negative state was found to be stable in the gap (though the crossing (0/−1) lies only 0.30 eV inside the conduction band).", "At a charge of +1, it has 4 As at 2.47 Å, where Al had 4 As at 2.47 Å. At a charge of 0, with one unpaired electron and 86% of the atoms' spin on one Ti, it has 4 As at 2.53 Å, where Al had 4 As at 2.47 Å.", "These energies put the crystal 8 meV per atom above its competing phases of other formulas, which is within the functional's error, so it is taken as level with them, which narrows the chemical potentials' range or fixes them.", "At a charge of 0 the defect can capture a hole from the valence-band top, which frees 0.80 eV. The atoms then move, by 1.6 amu^½ Å in mass-weighted distance, and give 0.12 eV to phonons, so the emission peaks at 0.68 eV. Of that relaxation, 0.04 eV is the correction for the cell's size, mostly for the ions' polarisation beyond it. The motion and its forces are only those within the cell. They relax too little within the cell for the phonons' energy to be told from noise, but by a classical estimate the band is 0.18 eV wide at half its height at 300 K. As it came, that energy is 27 meV, for a Huang–Rhys factor of 4.3, which is only for information. The two states' parabolas cross 1.0 eV up, which is the classical barrier to capture without light. Any error in HSE06's gap passes into these energies. This isn't the light of a transition within Ti's own d or f shells, which wasn't calculated. With so little relaxation the barrier can't be told from noise either. In our tests of an earlier version of this method in GaN, emission peaks were 0.15 to 0.9 eV too low, or 4 to 26% of its gap.", "Where Ti has a partly filled d or f shell, its levels are less sure, since r²SCAN misplaces such a shell.", "With the Fermi level at the valence-band top, the formation energy is 5.27 eV at a charge of −2 and 8.11 eV at −3. By these runs those charges are never stable, and in a larger cell the defect may not keep them.", "The chemical potentials rest on energies at 0 K in r²SCAN+rVV10, by our DFT code, of the elements, the host and any competing phases, each relaxed within its symmetry and searched for lower magnetic states in small cells. Those phases were picked from lists of known and predicted crystals by earlier calculations and learned potentials' estimates, so one may have been missed. Unmeasured cells that seem to be only the host with a little of the guest weren't counted.", "The formation energy depends only on the difference between the two chemical potentials, and other pairs may give the same."], "on HSE06": ["Our DFT code then relaxed the perfect cell and six of the defect's structures in HSE06, on the same lattice but without dispersion forces. The perfect cell's atoms hardly moved. The valence-band top and the gap of 1.04 eV are HSE06's by our DFT code for the crystal's own cell, whose atoms were relaxed likewise, but on a k-mesh and with its symmetry kept. That hardly changed the gap.", "At each structure's end our DFT code searched for a lower electronic state, with the net spin free. The atoms were held in that search, so it can miss a state that is lower only once they have moved. For the states that count it found none more than 0.03 eV lower.", "With r²SCAN+rVV10, VASP also relaxed the states that are stable or nearly so in a larger supercell, of 96 atoms whose images lie 14.6 Å apart, and corrected them likewise. That changed their energies by −0.15 eV at +1, −0.08 eV at 0 and −0.07 eV at −1. In that cell they and the perfect crystal were last relaxed with four k-points in place of one, which by itself changed their energies by up to 0.05 eV, except that a state with a trapped or a widely spread carrier kept one, and takes that change from a state without it. HSE06 wasn't run in that cell, and its energies at those charges are given the same changes. Any other charge takes the change of the nearest one that was repeated without a trapped carrier. Where its own electron is spread and not trapped, that state takes the change of the one without it.", "As the Fermi level rises through the gap, the defect's charge goes from +1 to 0. (+1/0) lies 0.47 eV above the valence-band top and 0.56 eV below the conduction-band bottom. No negative state was found to be stable in the gap (though the crossing (0/−1) lies only 0.23 eV inside the conduction band).", "Counting from the valence-band top, the study from r²SCAN+rVV10's energies, in the same gap, has (+1/0) at 0.80 eV.", "At a charge of +1, it has 4 As at 2.48 Å, where Al had 4 As at 2.47 Å. At a charge of 0, with one unpaired electron and 92% of the atoms' spin on one Ti, it has 4 As at 2.54 Å, where Al had 4 As at 2.47 Å.", "In HSE06 some of the charge is in a band at a charge of −3, so that state is left out.", "The defect's own relaxation in HSE06 gained 0.01 eV at +1, 0.03 eV at 0, 0.02 eV at −1 and 0.03 eV at −2.", "At a charge of +1 the defect can capture an electron from the conduction-band bottom, which frees 0.56 eV. The atoms then move, by 1.8 amu^½ Å in mass-weighted distance, and give 0.16 eV to phonons, so the emission peaks at 0.40 eV. Of that relaxation, 0.03 eV is the correction for the cell's size, mostly for the ions' polarisation beyond it. The motion and its forces are only those within the cell. By the forces that set off that motion, the phonons' mean energy is 25 meV, and so the Huang–Rhys factor is 6.4. That makes the band 0.15 eV wide at half its height in the cold, and 0.22 eV at 300 K. The two states' parabolas cross 0.25 eV up, which is the classical barrier to capture without light. Any error in HSE06's gap passes into these energies. Stiff modes rule the phonons' mean energy, so the Huang–Rhys factor is a lower bound. This isn't the light of a transition within Ti's own d or f shells, which wasn't calculated. This hybrid's light, as it's calculated here, wasn't checked against measurement.", "Where Ti has a partly filled d or f shell, its levels are less sure, since its starting structures and spins come from semilocal functionals, and a hybrid too can misplace such a shell."], "on DD-RSH-CAM": ["Our DFT code then relaxed the perfect cell and six of the defect's structures in DD-RSH-CAM, on the same lattice but without dispersion forces. The perfect cell's atoms hardly moved. The valence-band top and the gap of 1.15 eV are DD-RSH-CAM's by our DFT code for the crystal's own cell, whose atoms were relaxed likewise, but on a k-mesh and with its symmetry kept. That hardly changed the gap. DD-RSH-CAM's share of exact exchange falls from 100% at short range to 9% at long range, which is the inverse of the crystal's electronic permittivity, and is half way between at 0.4 Å.", "At each structure's end our DFT code searched for a lower electronic state, with the net spin free. The atoms were held in that search, so it can miss a state that is lower only once they have moved. For the states that count it found none more than 0.03 eV lower.", "With r²SCAN+rVV10, VASP also relaxed the states that are stable or nearly so in a larger supercell, of 96 atoms whose images lie 14.6 Å apart, and corrected them likewise. That changed their energies by −0.15 eV at +1, −0.08 eV at 0 and −0.07 eV at −1. In that cell they and the perfect crystal were last relaxed with four k-points in place of one, which by itself changed their energies by up to 0.05 eV, except that a state with a trapped or a widely spread carrier kept one, and takes that change from a state without it. DD-RSH-CAM wasn't run in that cell, and its energies at those charges are given the same changes. Any other charge takes the change of the nearest one that was repeated without a trapped carrier. Where its own electron is spread and not trapped, that state takes the change of the one without it.", "As the Fermi level rises through the gap, the defect's charge goes from +1 to 0. (+1/0) lies 0.29 eV above the valence-band top and 0.86 eV below the conduction-band bottom. No negative state was found to be stable in the gap (though the crossing (0/−1) lies only 0.05 eV inside the conduction band).", "Counting from the valence-band top, the study from r²SCAN+rVV10's energies, in HSE06's gap of 1.0 eV, has (+1/0) at 0.80 eV. That puts (+1/0) 0.24 eV below HSE06's conduction-band bottom.", "At a charge of +1, it has 4 As at 2.48 Å, where Al had 4 As at 2.47 Å. At a charge of 0, with one unpaired electron and 94% of the atoms' spin on one Ti, it has 4 As at 2.55 Å, where Al had 4 As at 2.47 Å.", "In DD-RSH-CAM some of the charge is in a band at a charge of −2 and −3, so those are left out.", "The defect's own relaxation in DD-RSH-CAM gained 0.00 eV at +1, 0.04 eV at 0 and 0.04 eV at −1.", "At a charge of +1 the defect can capture an electron from the conduction-band bottom, which frees 0.86 eV. The atoms then move, by 2.0 amu^½ Å in mass-weighted distance, and give 0.19 eV to phonons, so the emission peaks at 0.67 eV. Of that relaxation, 0.03 eV is the correction for the cell's size, mostly for the ions' polarisation beyond it. The motion and its forces are only those within the cell. By the forces that set off that motion, the phonons' mean energy is 26 meV, and so the Huang–Rhys factor is 7.6. That makes the band 0.17 eV wide at half its height in the cold, and 0.25 eV at 300 K. The two states' parabolas cross 0.57 eV up, which is the classical barrier to capture without light. Any error in DD-RSH-CAM's gap passes into these energies. Stiff modes rule the phonons' mean energy, so the Huang–Rhys factor is a lower bound. This isn't the light of a transition within Ti's own d or f shells, which wasn't calculated. This hybrid's light, as it's calculated here, wasn't checked against measurement.", "Where Ti has a partly filled d or f shell, its levels are less sure, since its starting structures and spins come from semilocal functionals, and a hybrid too can misplace such a shell."]}, "run_times": ["HSE06 single point, with a search for lower states, in our DFT code, 2 runs (48 atoms): 197 to 1,189 s each on 8 vCPUs (AMD EPYC, Intel Xeon).", "HSE06 relaxation, with a search for lower states, in our DFT code, 7 runs (48 atoms): 168 to 1,520 s each on 8 vCPUs (AMD EPYC, Intel Xeon).", "HSE06 band edges of the host in our DFT code, 2 runs (8 atoms): 11 to 29 s each on 16 vCPUs (AMD EPYC, Intel Xeon).", "HSE06 relaxation of the host's own cell in our DFT code (8 atoms): 22 s on 8 vCPUs (Intel Xeon).", "DD-RSH-CAM single point, with a search for lower states, in our DFT code, 2 runs (48 atoms): 288 to 1,057 s each on 8 vCPUs (Intel Xeon).", "DD-RSH-CAM relaxation, with a search for lower states, in our DFT code, 7 runs (48 atoms): 293 to 3,045 s each on 8 vCPUs (AMD EPYC, Intel Xeon).", "DD-RSH-CAM band edges of the host in our DFT code, 2 runs (8 atoms): 16 to 19 s each on 16 vCPUs (AMD EPYC, Intel Xeon).", "DD-RSH-CAM relaxation of the host's own cell in our DFT code (8 atoms): 57 s on 8 vCPUs (Intel Xeon).", "HSE06 single point of a reference in our DFT code, 2 runs (1 to 2 atoms): 9 to 21 s each on 8 vCPUs (AMD EPYC).", "r²SCAN+rVV10 single point, with a search for lower states, in our DFT code, 3 runs (48 atoms): 31 to 93 s each on 8 vCPUs (AMD EPYC).", "r²SCAN+rVV10 single point of a reference in our DFT code, 2 runs (1 to 2 atoms): 4 to 9 s each on 8 vCPUs (AMD EPYC).", "G₀W₀ of the host in our DFT code (8 atoms): 101 s on 16 vCPUs (Intel Xeon).", "G₀W₀ of a doped supercell in our DFT code (48 atoms): 48 s on 16 vCPUs (AMD EPYC)."]}